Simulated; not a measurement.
{"formula": "SrBi2F8", "space_group": "C2/m", "property": "effective masses", "method": {"name": "r²SCAN without spin–orbit coupling or phonons, as the bare bands' conductivity masses, averaged over each edge's carriers at 300 K", "program": "The DFT code and BoltzTraP2 26.3.1", "known_error": "Without spin–orbit coupling, masses in compounds of Tl, Pb, Bi, Po or At can be far off, and in our tests on two lead chalcogenides were about four times the measured ones or more."}, "notes": ["A carrier's mass is the harmonic mean over directions.", "The distance to the next band is the least at one k-point, among the states within 0.1 eV of the edge.", "Spin–orbit coupling on its heavy atoms can change the masses markedly.", "Coordinates of k are in the reciprocal axes of the conventional cell.", "The remaining notes are on the crystal's structure and ground state.", "Without spin–orbit coupling, the gap in r²SCAN of a compound of Pb, Bi or Po can be far wider than the real one, as it is in PbTe and Bi₂Te₃.", "With spin–orbit coupling a gap in r²SCAN is usually too narrow, so it needn't be nearer the real one than the gap without."], "structure": {"cell": {"a": 7.116, "b": 10.531, "c": 4.311, "beta": 102.77}, "sites": [["Sr", "2a", 0, 0, 0], ["Bi", "4h", 0, 0.3212, 0.5], ["F", "4g", 0, 0.2397, 0], ["F", "4i", 0.3652, 0, 0.1878], ["F", "8j", 0.1853, 0.134, 0.5737]], "relaxed_in": "r²SCAN", "starting_structure": "a calculated one, made by putting other elements into a structure from the Materials Project or the Crystallography Open Database and relaxing it with the learned potential PET-OMat"}, "values": {"electron_mass_mₑ": 1.3, "electron_masses_by_direction_mₑ": {"at 3° from the normal to the ab plane": 0.8, "along b": 1.4, "at 3° from a": 3.3}, "electron_density_of_states_mass_mₑ": 1.5, "effective_density_of_conduction_states_at_300_K_per_cm3": 4.5e+19, "conduction_bottom_at": "zone-boundary point k = (0, 0, 0.5)", "distance_to_the_next_conduction_band_eV": 1.12, "hole_mass_mₑ": 2.0, "hole_masses_by_direction_mₑ": {"at 6° from [10−1]": 1.4, "at 22° from the normal to the ab plane": 2.6, "along b": 2.8}, "hole_density_of_states_mass_mₑ": 3.2, "effective_density_of_valence_states_at_300_K_per_cm3": 1.4e+20, "valence_top_at": "near k = (0.41, 0, −0.53)", "distance_to_the_next_valence_band_eV": 0.27}, "ground_state": {"method": "r²SCAN", "program": "dft", "energy_above_hull_meV_per_atom": 29, "magnetic_order": "none"}, "run_times": {"this_property": ["r²SCAN single point with band energies, 2 runs (11 atoms, 72 k-points): 6 s (bands at 1 k-point) and 18 s (bands at 109 k-points) on 4 vCPUs (AMD EPYC).", "r²SCAN single point with band energies, 4 runs (11 atoms, 72 k-points): from 10 s (bands at 278 k-points) to 13 s (bands at 320 k-points) on 16 vCPUs (AMD EPYC), summing to 43 s.", "BoltzTraP2, band interpolation and Boltzmann transport (11 atoms, 3 bands, 615 irreducible k-points): 8 s on 4 vCPUs (AMD EPYC).", "Together these used 14 vCPU-minutes."]}}